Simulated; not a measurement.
{"formula": "AgIn2PSe2", "space_group": "I-4m2", "property": "point defect", "of": {"defect": "O on P's site"}, "method": {"name": "r²SCAN+rVV10 supercell at one k-point, searched from several starting structures in PBEsol, corrected for its size, and set against HSE06's band edges", "program": "VASP 6.6.1, with our DFT code for the band edges and the permittivity, and pydefect 0.10.1 for the correction", "known_error": "Twenty donors' levels were 0.15 eV from measured ones on average, but the seven deeper than 0.1 eV were 0.4 off and the worst 1.4; formation energies were 0.5 eV off for Schottky and Frenkel pairs, nearly all in halides, and a like calculation of neutral oxygen vacancies was 0.8 eV off."}, "notes": ["Charges from +1 to −1 were calculated, in a supercell of 54 atoms whose images lie 12.5 Å apart. There, at one mean-value k-point, away from Γ, VASP relaxed nine defect structures with PBEsol, and then, with r²SCAN+rVV10, the best at each charge that the defect held. A relaxation stops, often at its first step in the second functional, once it is predicted to gain under 4 meV more in the first or 8 meV in the second, and that gain is counted. One that runs out of steps may have up to 50 meV left. The size correction (after Kumagai and Oba) uses a static permittivity of 10.1 to 11.3 by axis, from our DFT code's perturbation theory with r²SCAN. That functional gives this crystal a direct gap of only 0.37 eV, so the permittivity is a rough one, from a coarse k-mesh that avoids the points of high symmetry.", "O₂ is taken as no richer than at 1000 K and 1 bar, and all else is at 0 K.", "Only the nearest neighbours are listed, so longer bonds may be left out.", "The remaining notes are on the crystal's structure and ground state.", "r²SCAN+rVV10 puts Cu's and Ag's filled d levels too high, so such a compound's gap is typically 0.6 to 1.1 eV too narrow, and can close."], "caution": "Some of these results are doubtful; see the notes after them.", "structure": {"cell": {"a": 4.18, "c": 18.456}, "sites": [["Ag", "2a", 0, 0, 0], ["In", "4e", 0, 0, 0.3289], ["P", "2c", 0, 0.5, 0.25], ["Se", "4f", 0, 0.5, 0.5865]], "relaxed_in": "r²SCAN+rVV10", "starting_structure": "a calculated one, made by putting other elements into a structure from the Materials Project or the Crystallography Open Database and relaxing it with the learned potential PET-OMat"}, "values": {"host_band_gap_eV": 0.86, "stable_charges": [0], "further_charges_may_be_stable": true, "transition_levels": [], "formation_energy_with_fermi_level_at_valence_band_top_eV": {"0": 2.33, "-1": 3.33}, "formation_energy_with_fermi_level_in_mid_gap_eV": null, "growth_for_these_energies": {"favours_the_defect": "most", "chemical_potentials_from_elements_at_0_K_eV": {"O": -3.28, "P": -0.06}, "in_equilibrium_with": ["the phases into which the crystal would decompose, in its place", "elemental Ag", "solid AgP₂ from the Materials Project", "solid InP from the Materials Project", "solid InPO₄ from the Materials Project"]}, "unpaired_electrons": {"0": 1}}, "ground_state": {"method": "r²SCAN+rVV10", "program": "our DFT code", "energy_above_hull_meV_per_atom": 16, "magnetic_order": "none"}, "notes_on_the_results": {"notes": ["Aligned by the mean electrostatic potential, HSE06's valence-band top lies 0.34 eV below r²SCAN+rVV10's, and its conduction-band bottom 0.20 eV above r²SCAN+rVV10's, whose gap is 0.32 eV with the supercell's settings. Unless it is said below, a deep level stays put while those edges move, so its depth changes by that edge's shift.", "No negative state was found to be stable in the gap (though the crossing (0/−1) lies only 0.14 eV inside the conduction band). It isn't clear whether one of its orbitals shifts with a band edge from r²SCAN to HSE06, which leaves its donor level (between 0.19 and 0.86 eV below the conduction-band bottom) unsettled.", "At a charge of +1, it has 4 In at 2.34 Å, where P had 4 In at 2.55 Å. At a charge of 0, with one unpaired electron and 47% of the atoms' spin on four In, one O and two Se, it has 4 In at 2.27 to 2.31 Å, where P had 4 In at 2.55 Å.", "These energies put the crystal 16 meV per atom above its competing phases of other formulas, which is within the functional's error, so it is taken as level with them, which narrows the chemical potentials' range or fixes them.", "At a charge of 0 the defect can capture a hole from the valence-band top, which frees 0.67 eV. Its luminescence isn't settled, since its level (+1/0) turns on whether one of its orbitals moves with a band edge, which is in doubt, so these numbers are only for information. The atoms then move, by 2.1 amu^½ Å in mass-weighted distance, and give 0.16 eV to phonons, so the emission peaks at 0.51 eV. Of that relaxation, 0.05 eV is the correction for the cell's size, mostly for the ions' polarisation beyond it. The motion and its forces are only those within the cell. By the forces that set off that motion, the phonons' mean energy is 21 meV, and so the Huang–Rhys factor is 7.5. That makes the band 0.14 eV wide at half its height in the cold, and 0.22 eV at 300 K. The two states' parabolas cross 0.41 eV up, which is the classical barrier to capture without light. Any error in HSE06's gap passes into these energies.", "The energy at a charge of +1 turns on whether one of its orbitals shifts with a band edge from r²SCAN to HSE06, so neither that nor its levels are settled. Whether a charge more positive than 0 is stable isn't known, since that turns on an energy that this method can't give.", "These numbers aren't settled, and are only for information. With the Fermi level at the valence-band top, the formation energy came out at 1.66 eV at a charge of +1. Counted from the valence-band top, the runs put the level (+1/0) at 0.67 eV. In mid-gap the formation energy came out at 2.09 eV."]}, "run_times": {"this_property": ["Our DFT code, r²SCAN single point, 2 runs (6 atoms): 8 s (64 k-points) and 12 s (243 k-points) on 4 vCPUs (AMD EPYC).", "Our DFT code, r²SCAN single point with band energies, 4 runs (6 atoms): from 8 s (147 k-points, bands at 4 k-points) to 20 s (144 k-points, bands at 92 k-points) on 4 vCPUs (AMD EPYC), summing to 49 s.", "Our DFT code, HSE06 single point, 2 runs (6 atoms, 147 k-points): 35 to 42 s each on 16 vCPUs (AMD EPYC).", "Our DFT code, r²SCAN DFPT permittivity and Born charges with their ground state (6 atoms, 64 k-points): 3.1 min on 4 vCPUs (AMD EPYC).", "Our DFT code, r²SCAN DFPT Γ-point phonons with their ground state (6 atoms, 64 k-points): 12 min on 4 vCPUs (AMD EPYC).", "pydefect, finite-size charge corrections, 11 runs: 2 s each on 4 vCPUs (AMD EPYC), summing to 22 s.", "Its runs, timed or not, include those on the perfect crystal, and any on an element, but not those behind its hull of competing phases."]}}